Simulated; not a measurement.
{"title": "Selective deposition: MoO₂Cl₂ [dichlorodioxomolybdenum] on a layer of the inhibitor SiMe₃(NMe₂) [(dimethylamino)trimethylsilane] on amorphous HfO₂ with 6.7 OH per nm²", "layer": {"each_molecule_binds_by": "SiMe₃(NMe₂) + H* → SiC₃H₉* + C₂H₇N", "note": "The layer is taken as given here, whether or not it would form and last at a process's temperature."}, "notation": "A star marks what is bound to the surface, and an inhibitor's group is written as its formula in square brackets.", "series": [{"series": "Selective deposition: MoO₂Cl₂ [dichlorodioxomolybdenum] on a layer of SiMe₃(NMe₂) [(dimethylamino)trimethylsilane] on each surface", "what_changes": "the surface"}, {"series": "Selective deposition: each precursor on a layer of SiMe₃(NMe₂) [(dimethylamino)trimethylsilane] on amorphous HfO₂ with 6.7 OH per nm²", "what_changes": "the precursor"}, {"series": "Selective deposition: MoO₂Cl₂ [dichlorodioxomolybdenum] on a layer of each inhibitor on amorphous HfO₂ with 6.7 OH per nm²", "what_changes": "the inhibitor"}], "method": {"slab": "The slab was cut from a glass that the learned potential PET-MAD-S 1.6 quenched from the melt, and that r²SCAN+rVV10 relaxed to zero stress. Its lower part is held, and carries three split water molecules. That potential placed the water, and annealed the slab, and r²SCAN+rVV10 then chose among several forms. Learned potentials proposed the layer's packing. For this record DFT relaxed all but the 49 held atoms of the slab's 141 (Hf₂₈Si₃C₉H₃₈O₆₃), in a periodic cell of 11.05 by 10.82 Å at 92° (1.19 nm²) that is 32.5 Å high. Those atoms and that height are the full layer's.", "dft": "Plane-wave PAW DFT, with a cutoff of 540 eV (around which the plane waves fade out), the Γ point alone, Gaussian smearing of 0.01 eV and a dipole correction. Each gas is one molecule in a box, at the same cutoff. Structures were converged on r²SCAN+rVV10's own forces, to 0.05 eV/Å, or at worst 0.1, unless a doubt says otherwise, by our optimiser, in which a learned potential only chooses the next point. Each energy is then a single point with a search for lower electronic states, magnetic ones included. The values in HSE06-D3(BJ), optB88-vdW and rev-vdW-DF2 are such single points on r²SCAN+rVV10's structures, and not those methods' own minima or saddles.", "search": "The structures were proposed by the potential PET-MAD (PET-MAD-S 1.6, learned from r²SCAN without spin), with D3(BJ) added. For binding, the whole precursor was dropped on the layer from up to 32 starts, and the lowest were briefly annealed with the layer. A reaction's own start counts as bound too, unless the potential's way in to it has a hump that would hinder it. A lower start behind such a hump is noted, or listed as a reaction if it binds by over 1.8 eV. Each search's energies count from the lowest, in DFT, of a few forms of the layer alone, among them any lower one that it had itself made. These reactions were searched, unless a note says otherwise: the sort that is fastest on the clean face and up to two others, at the roomiest places that the layer leaves, and the likeliest of a few sorts of attack on the inhibitor. For each, the precursor was lowered into the layer from up to 32 starts, held with its bonds half made, and annealed. The lowest structures were climbed to saddles, or scanned along those bonds. Where the top was low, the precursor was also drawn back out by stages, to look for a higher point on its way in. DFT then converged the best path's top and its products, but didn't follow the path between them. A saddle has a negative curvature in DFT along the reacting bonds, and may have soft unstable motions besides. Where none was reached, the top is a structure that springs held, without the springs' energy, which can lie above or below the true saddle. Where the way in has a top too, the values are for the one whose free energy at 500 K is estimated to be higher, and each rate takes whichever is higher by its own method and temperature. A second learned potential also annealed some of the best structures, and its structure is used where DFT found that clearly lower. A lower pose or path, or another reaction altogether, may exist.", "warnings": "The optimiser's points go through the program's interface for dynamics, which can warn of a trajectory's energy whenever the search jumps to an unrelated structure. A real change of electronic state at a given structure shows against its single point, and is then listed as a doubt.", "states": "All of these are r²SCAN+rVV10's, unless a key names another method. An atom's number is its place in the cell, and a bonded neighbour is any atom within about 1.3 times the sum of the covalent radii, which at a saddle can be a mere contact. Energies count from the surface before the step, with any arriving gas far away. A slab's gap and edges are those of the whole thin slab at its k-points, surface states and underside included, so they aren't the material's own. The dipole is the whole cell's, and is positive where its positive end is on top. The room above a site is the mean distance to the inhibitors' nearest heavy atom from points 1.5, 3 and 4.5 Å above it, each counted up to 6 Å. Positions are those of the precursor and the atoms that hold it, with the vacuum along +z.", "rates": "Rates are by transition-state theory, from each named method's energies on r²SCAN+rVV10's structures, with a value for each temperature. The spread is the range of the methods' logarithms. rev-vdW-DF2 and optB88-vdW are close kin, so their agreement shows little. Gases are ideal, with their translation, rigid rotation, symmetry number and spin. Calculated vibrations are r²SCAN+rVV10's harmonic ones, of the whole molecule and of the surface's light atoms that it engages. A small imaginary one counts as real, and any under 50 cm⁻¹ is raised to that. Vibrations from the clean face are r²SCAN+rVV10's harmonic ones for the same sort of state without the inhibitor, so they leave out any entropy that crowding takes. Estimated vibrations come from a rule of ours, which turns a gas's rigid motions into soft vibrations and is fitted to calculated ones, so their prefactors are only typical ones. On 919 calculated states, most of them outside that fit, it misses the free energy's thermal part by 12% on average (about 13-fold in a rate at 280 °C), and by far more with bulky ligands, so it's shifted to match a like calculated state where there is one. Every site is taken to cover 0.2 nm², to match the calculated one, to ignore its neighbours and to trap each molecule that strikes it while it's empty. Desorption follows from that by detailed balance. “At once” marks a constant over kT/h, about 10¹³ s⁻¹, where this theory fails and no spread is given. A reaction's rate is how fast an unreacted site is converted for good, if that were its only reaction. A product can fall back until its by-product leaves, or until a further step uses it up, which is assumed to take a second. Only the time that a site spends unreacted is counted, so a rate can exceed that step's. The rate includes the wait for a molecule, so it can't exceed the collisions, and methods that all reach that limit may still differ on the barrier. Tunnelling, other conformers and a weakly bound molecule's free gliding are left out, so the spread isn't the whole error. These are single steps on an ideal face, and not rates of growth."}, "known_errors": ["This method's transition states missed our check against measurements: r²SCAN+rVV10 put 18 of 19, mostly of small molecules on silicon and metals, lower against the gas than experiments do, and was off by 0.38 eV on average (76% of their mean size, or 3.7 decades in a rate at 250 °C), and rev-vdW-DF2 by 0.30 eV (59%). A second check judged r²SCAN+rVV10's mean errors by pass marks that we fixed beforehand. Its measurements are mostly of small molecules, and its desorptions mostly of weakly bound ones, near 200 K. The 55 free-energy barriers to desorption from metals were 22% off, mostly too high, which passes, but is no better than guessing one value for all (rev-vdW-DF2 was 30% off, mostly too low, and misses). Without Au and Ag r²SCAN+rVV10's error is 32%, which would miss. The 31 on bare oxides and graphite were 18% off, which passes (rev-vdW-DF2 was 29% off, and misses). The 20 prefactors of desorption were 1.5 decades off, mostly too high, which only just passes, but is no better than guessing one value for all. The 16 free-energy barriers to a first reaction on metals were 26% off, mostly too low, which misses (rev-vdW-DF2 was 26% off, mostly too low, and misses). The 14 free-energy barriers to a layer's decomposition on metals were 51% off, mostly too high, which misses, and is no better than guessing one value for all (rev-vdW-DF2 was 50% off, and misses). The worst was four times too high, in a perfect layer that left its fragments no free site, and 3 more layers gave no value. The 10 chances that a precursor reacts at a collision were 4.2 decades off, too high in 8, which misses, and is no better than guessing one value for all (rev-vdW-DF2 was 4.0 decades off, too high in 8, and misses). About half of those references are our estimates from the dose that saturates a face, whereas the calculation is for its best site. The 12 chances that H₂ or CH₄ reacts at a collision with a metal were 1.6 decades off, too high in 12, which passes (rev-vdW-DF2 was 1.0 decades off, too high in 10, and passes). The 43 full layers' densities were 27% off, which misses. On metals the outcome was right for 42 of 43 molecules that react on heating, and 18 of 27 that leave whole, which misses. Another 5 of its slowest cases hadn't ended. No rate was checked for a precursor of Mo, Ru or Hf, on a native oxide, or for any precursor on a layer.", "The layer is one packing in a small periodic cell, on an ideal slab, and a missing molecule repeats in every cell. A real layer has a range of gaps, and boundaries and dirt, and can spread aside to make room. A co-reactant can also change it, as by hydrolysing a silane's remaining ligands. So these numbers don't say whether a real film grows. No barrier in a layer has been checked against a measurement.", "Forty cases on layers were searched again, from another seed and with twice the effort. In r²SCAN+rVV10, 76 bound states moved by 0.06 eV on average (5% of the binding), and three were lower by 0.2 to 0.9 eV. 126 reactions' tops moved by 0.15 eV (13% of their mean distance from the gas's level): 12 were lower by 0.2 to 1.3 eV, and 14 higher by 0.2 to 1.0. So the fastest rate at 250 °C moved over a hundredfold on 17 of 75 faces. Both searches share their potentials and their rules for sites, and can miss the same path.", "Outside the rates, energies are electronic ones, extrapolated to no smearing, with no zero-point, thermal or entropy terms and no spin–orbit coupling. They hold for this slab and coverage, and the slab's size wasn't varied for this case.", "These are calculated steps on ideal slabs, and no forecast of whether or where a film grows, even where the methods agree. A rule that we built on such steps called 22 of 50 published cases of selective deposition rightly (44%), where always saying “no selectivity” gets 25."], "doubts": ["This is one patch of 1.2 nm² of one glass, whose sites differ from each other and from other patches'."], "on_the_full_layer": {"the_layer_alone": {"room_above_the_roomiest_site_Å": 3.7, "gap_eV": {"r²SCAN+rVV10": 4.37, "HSE06-D3(BJ)": 5.39}, "band_edges_from_the_vacuum_eV": {"r²SCAN+rVV10": {"highest_filled": -5.53, "lowest_empty": -1.16}, "HSE06-D3(BJ)": {"highest_filled": -6.22, "lowest_empty": -0.83}}, "dipole_e_Å": 0.61}, "binding": {"value": {"quantity": "adsorption energy of the whole precursor, which is negative where it binds", "eV": {"r²SCAN+rVV10": -1.19, "HSE06-D3(BJ)": -1.43, "optB88-vdW": -1.09, "rev-vdW-DF2": -0.83}, "agreement": "The slab's 4 methods with dispersion agree on the sign, and span 0.60 eV, or 50% of r²SCAN+rVV10's value."}, "held_by": "bonding of its Mo to the face's O and hydrogen bonding of its O to the face's H", "shortest_distances_Å": {"its O to the face's H": 1.75, "its Mo to the face's O": 2.07}, "height_of_its_Mo_above_the_undisturbed_layer's_highest_heavy_atom_Å": -3.2, "bader_charge_of_the_bound_molecule_e": -0.25}, "reactions": [{"sort": "exchange of its Cl with the face's O–H", "equation": "O–H* + MoO₂Cl₂ → O–MoO₂Cl* + HCl", "outcome": "DFT converged a saddle. On the way in between the inhibitors, the potential found no hump that lay above both its own top of the reaction and a level 1.1 eV under the gas.", "doubts": ["Some of these results are doubtful; see the notes after them."], "values": [{"quantity": "energy of the saddle, from the layer and the gas apart", "eV": {"r²SCAN+rVV10": -0.32, "HSE06-D3(BJ)": -0.58, "optB88-vdW": -0.29, "rev-vdW-DF2": -0.01}, "agreement": "The slab's 4 methods with dispersion agree on the sign, and span 0.57 eV, or 178% of r²SCAN+rVV10's value."}, {"quantity": "barrier, from the bound precursor to the saddle", "eV": {"r²SCAN+rVV10": 0.88, "HSE06-D3(BJ)": 0.85, "optB88-vdW": 0.8, "rev-vdW-DF2": 0.82}, "agreement": "The slab's 4 methods with dispersion span 0.08 eV, or 9% of r²SCAN+rVV10's value."}, {"quantity": "that top less the same reaction's on the clean face, each from its own reactants apart, in its own cell and at its own best site, which needn't be the same one", "eV": {"r²SCAN+rVV10": 1.01, "HSE06-D3(BJ)": 0.83, "optB88-vdW": 0.86, "rev-vdW-DF2": 1.01}, "agreement": "The slab's 4 methods with dispersion agree on the sign, and span 0.18 eV, or 18% of r²SCAN+rVV10's value."}, {"quantity": "reaction energy with its last product in the gas, from the layer and the gas apart", "eV": {"r²SCAN+rVV10": -0.33, "HSE06-D3(BJ)": -0.64, "optB88-vdW": -0.36, "rev-vdW-DF2": -0.16}, "agreement": "The slab's 4 methods with dispersion agree on the sign, and span 0.48 eV, or 145% of r²SCAN+rVV10's value."}], "states": [{"state": "the reaction's top", "energy_eV": -0.32, "lengths_Å": {"H95–Cl145": 1.3, "Mo142–O94": 1.89, "O94–H95": 2.22, "Mo142–Cl145": 4.54}, "height_of_its_Mo_above_the_undisturbed_layer's_highest_heavy_atom_Å": -3.2, "other_changes_among_the_surface's_own_bonds": "O51–Hf55 formed, and Hf55–O94 parted", "bonded_neighbours_Å": {"O94": "Mo142 1.89, Hf84 2.05", "H95": "Cl145 1.30", "Mo142": "O143 1.69, O144 1.72, O94 1.89, O83 2.21, Cl146 2.32", "Cl145": "H95 1.30, Hf71 3.05"}, "bader_charges_e": {"O94": -1.18, "H95": 0.35, "Mo142": 2.63, "Cl145": -0.36}, "gap_eV": {"r²SCAN+rVV10": 2.95, "HSE06-D3(BJ)": 4.05}, "dipole_e_Å": 0.08}, {"state": "the surface without what leaves", "energy_eV": -0.33, "lengths_Å": {"Mo142–O94": 1.88}, "height_of_its_Mo_above_the_undisturbed_layer's_highest_heavy_atom_Å": -3.2, "other_changes_among_the_surface's_own_bonds": "O51–Hf55 formed, and Hf55–O94 parted", "bonded_neighbours_Å": {"O94": "Mo142 1.88, Hf84 2.01", "Mo142": "O143 1.69, O144 1.73, O94 1.88, O83 2.23, Cl146 2.32"}, "bader_charges_e": {"O94": -1.16, "Mo142": 2.64}, "gap_eV": {"r²SCAN+rVV10": 3.1, "HSE06-D3(BJ)": 4.2}, "dipole_e_Å": -0.03}], "positions_Å": {"the reaction's top": "Hf71 -3.58 6.56 15.49; O83 0.86 8.73 15.88; Hf84 1.85 6.82 15.42; O94 2.18 7.25 17.40; H95 4.38 7.54 17.25; Mo142 0.89 8.45 18.07; O143 -0.73 8.01 17.91; O144 1.05 10.17 18.15; Cl145 5.13 8.25 16.46; Cl146 1.30 8.02 20.31"}, "notes_on_the_results": {"doubts": ["Its saddle wasn't followed down to the reactants and the products.", "In the learned potential its products didn't keep the equation's bonds while they lay together on the surface, so only their energy apart is given."]}}, {"sort": "scission of its Mo–Cl bond", "equation": "MoO₂Cl₂ → MoO₂Cl* + Cl*"}, {"sort": "an attack across the Si–O bond that anchors the inhibitor", "equation": "O–[C₃H₉Si]* + MoO₂Cl₂ → O–MoOCl₂(O[C₃H₉Si])*", "outcome": "DFT converged a saddle. On the way in between the inhibitors, the potential found no hump that lay above both its own top of the reaction and a level 1.1 eV under the gas.", "doubts": ["Some of these results are doubtful; see the notes after them."], "values": [{"quantity": "energy of the saddle, from the layer and the gas apart", "eV": {"r²SCAN+rVV10": 0.26, "HSE06-D3(BJ)": 0.36, "optB88-vdW": 0.3, "rev-vdW-DF2": 0.52}, "agreement": "The slab's 4 methods with dispersion agree on the sign, and span 0.26 eV, or 100% of r²SCAN+rVV10's value."}, {"quantity": "barrier, from the bound precursor to the saddle", "eV": {"r²SCAN+rVV10": 1.46, "HSE06-D3(BJ)": 1.79, "optB88-vdW": 1.39, "rev-vdW-DF2": 1.35}, "agreement": "The slab's 4 methods with dispersion span 0.44 eV, or 30% of r²SCAN+rVV10's value."}, {"quantity": "reaction energy with all the products on the surface, from the layer and the gas apart", "eV": {"r²SCAN+rVV10": -1.06, "HSE06-D3(BJ)": -1.12, "optB88-vdW": -1.02, "rev-vdW-DF2": -0.85}, "agreement": "The slab's 4 methods with dispersion agree on the sign, and span 0.27 eV, or 25% of r²SCAN+rVV10's value."}], "states": [{"state": "the reaction's top", "energy_eV": 0.26, "lengths_Å": {"Si129–O143": 1.82, "Mo142–O102": 2.23, "Si129–O102": 2.05}, "height_of_its_Mo_above_the_undisturbed_layer's_highest_heavy_atom_Å": -2.2, "bonded_neighbours_Å": {"O102": "Hf55 2.03, Si129 2.05, Mo142 2.23", "Si129": "O143 1.82, O102 2.05, C138 1.88, C130 1.89, C134 1.92", "Mo142": "O144 1.67, O143 1.79, O99 2.12, O102 2.23, Cl146 2.32, Cl145 2.42", "O143": "Mo142 1.79, Si129 1.82"}, "bader_charges_e": {"O102": -1.38, "Si129": 3.02, "Mo142": 2.61, "O143": -1.11}, "gap_eV": {"r²SCAN+rVV10": 1.7, "HSE06-D3(BJ)": 2.66}, "dipole_e_Å": 0.09}, {"state": "the products on the surface", "energy_eV": -1.06, "lengths_Å": {"Si129–O143": 1.67, "Mo142–O102": 1.78, "Si129–O102": 4.14}, "height_of_its_Mo_above_the_undisturbed_layer's_highest_heavy_atom_Å": -1.5, "bonded_neighbours_Å": {"O102": "Mo142 1.78, Hf55 2.11", "Si129": "O143 1.67, C134 1.86, C130 1.86, C138 1.86", "Mo142": "O144 1.67, O102 1.78, O143 1.85, Cl146 2.36, Cl145 2.45", "O143": "Si129 1.67, Mo142 1.85"}, "bader_charges_e": {"O102": -1.05, "Si129": 3.04, "Mo142": 2.64, "O143": -1.32}, "gap_eV": {"r²SCAN+rVV10": 1.71, "HSE06-D3(BJ)": 2.71}, "dipole_e_Å": 0.52}], "notes_on_the_results": {"doubts": ["Its saddle wasn't followed down to the reactants and the products."]}}], "not_searched": ["The clean face's reaction O–H* + MoO₂Cl₂ → O–MoOCl₂(OH)* wasn't searched here."], "rates": {"celsius": [250, 400, 550], "gas_pressure_Pa": 10, "log10_collisions_with_a_site_per_second": [4.2, 4.2, 4.1], "the_whole_molecule": {"vibrations": "estimated", "entropy_of_adsorption_J_per_mol_K_at_400_C_and_1_bar": -189, "desorption": {"log10_prefactor_per_second_at_400_C": 17.8, "arrhenius_activation_energy_eV_at_400_C": {"r²SCAN+rVV10": 1.14, "rev-vdW-DF2": 0.78, "optB88-vdW": 1.04, "HSE06-D3(BJ)": 1.38}, "log10_rate_constant_per_second": {"r²SCAN+rVV10": [6.8, 9.2, 10.8], "rev-vdW-DF2": [10.3, 12.0, 13.0], "optB88-vdW": [7.7, 10.0, 11.4], "HSE06-D3(BJ)": [4.5, 7.5, 9.4], "spread": [5.8, 4.5, 3.6]}}, "log10_share_of_sites_taken_if_it_did_not_react": {"r²SCAN+rVV10": [-2.6, -5.1, -6.7], "rev-vdW-DF2": [-6.1, -7.8, -8.9], "optB88-vdW": [-3.5, -5.8, -7.3], "HSE06-D3(BJ)": [-0.5, -3.3, -5.2], "spread": [5.6, 4.5, 3.7]}}, "reactions": [{"equation": "O–H* + MoO₂Cl₂ → O–MoO₂Cl* + HCl", "vibrations": "calculated and from the clean face and estimated", "over_its_transition_state_from_the_bound_molecule": {"log10_prefactor_per_second_at_400_C": 13.2, "arrhenius_activation_energy_eV_at_400_C": {"r²SCAN+rVV10": 0.88, "rev-vdW-DF2": 0.82, "optB88-vdW": 0.81, "HSE06-D3(BJ)": 0.85}, "log10_rate_constant_per_second": {"r²SCAN+rVV10": [4.8, 6.6, 7.8], "rev-vdW-DF2": [5.3, 7.0, 8.2], "optB88-vdW": [5.5, 7.2, 8.3], "HSE06-D3(BJ)": [5.0, 6.8, 8.0], "spread": [0.7, 0.6, 0.5]}}, "log10_chance_that_a_colliding_molecule_reacts_before_it_leaves": {"r²SCAN+rVV10": [-2.0, -2.6, -3.0], "rev-vdW-DF2": [-5.0, -4.9, -4.9], "optB88-vdW": [-2.3, -2.8, -3.1], "HSE06-D3(BJ)": [-0.1, -0.7, -1.4], "spread": [4.9, 4.2, 3.5]}, "log10_rate_per_site_per_second_if_it_were_the_only_reaction": {"r²SCAN+rVV10": [2.2, 1.5, 1.2], "rev-vdW-DF2": [-0.8, -0.8, -0.7], "optB88-vdW": [1.9, 1.3, 1.0], "HSE06-D3(BJ)": [4.0, 3.4, 2.7], "spread": [4.8, 4.2, 3.4]}}, {"equation": "MoO₂Cl₂ → MoO₂Cl* + Cl*"}, {"equation": "O–[C₃H₉Si]* + MoO₂Cl₂ → O–MoOCl₂(O[C₃H₉Si])*, where the inhibitor's group is in square brackets", "note": "By r²SCAN+rVV10 at 400 °C its product mostly falls back, so its rate rests on the assumed further step, and would be higher if that is quicker.", "vibrations": "estimated", "over_its_transition_state_from_the_bound_molecule": {"log10_prefactor_per_second_at_400_C": 13.2, "log10_rate_constant_per_second": {"r²SCAN+rVV10": [-1.4, 1.9, 3.9], "rev-vdW-DF2": [-0.3, 2.7, 4.6], "optB88-vdW": [-0.7, 2.4, 4.4], "HSE06-D3(BJ)": [-4.5, -0.6, 1.9], "spread": [4.2, 3.3, 2.7]}}, "log10_rate_per_site_per_second_if_it_were_the_only_reaction": {"r²SCAN+rVV10": [-4.4, -6.3, -7.7], "rev-vdW-DF2": [-6.6, -7.9, -9.0], "optB88-vdW": [-4.7, -6.6, -7.9], "HSE06-D3(BJ)": [-5.0, -5.9, -7.3], "spread": [2.2, 2.0, 1.7]}}]}}, "on_the_layer_with_one_molecule_missing": {"doubts": ["Some of these results are doubtful; see the notes after them."], "the_layer_alone": {"room_above_the_roomiest_site_Å": 4.4, "gap_eV": {"r²SCAN+rVV10": 4.33, "HSE06-D3(BJ)": 5.29}, "band_edges_from_the_vacuum_eV": {"r²SCAN+rVV10": {"highest_filled": -5.56, "lowest_empty": -1.23}, "HSE06-D3(BJ)": {"highest_filled": -6.25, "lowest_empty": -0.97}}, "dipole_e_Å": 0.58}, "binding": {"value": {"quantity": "adsorption energy of the whole precursor, which is negative where it binds", "eV": {"r²SCAN+rVV10": -1.61, "HSE06-D3(BJ)": -1.74, "optB88-vdW": -1.47, "rev-vdW-DF2": -1.21}, "agreement": "The slab's 4 methods with dispersion agree on the sign, and span 0.53 eV, or 33% of r²SCAN+rVV10's value."}, "held_by": "bonding of its Mo to the face's O, bonding of its O to the face's Hf and hydrogen bonding of its Cl to the face's H", "shortest_distances_Å": {"its Mo to the face's O": 2.08, "its O to the face's Hf": 2.37}, "height_of_its_Mo_above_the_undisturbed_layer's_highest_heavy_atom_Å": -3.4, "bader_charge_of_the_bound_molecule_e": -0.22, "notes": ["HSE06-D3(BJ)'s values are less sure, since the program warned of the bound precursor (dispersion reference change)."]}, "reactions": [{"sort": "exchange of its Cl with the face's O–H", "equation": "O–H* + MoO₂Cl₂ → O–MoO₂Cl* + HCl", "outcome": "DFT converged a saddle, which in the learned potential leads from the whole precursor to the products. On the way in between the inhibitors, the potential found no hump that lay above both its own top of the reaction and a level 1.1 eV under the gas.", "values": [{"quantity": "energy of the saddle, from the layer and the gas apart", "eV": {"r²SCAN+rVV10": -0.85, "HSE06-D3(BJ)": -1.02, "optB88-vdW": -0.78, "rev-vdW-DF2": -0.54}, "agreement": "The slab's 4 methods with dispersion agree on the sign, and span 0.48 eV, or 56% of r²SCAN+rVV10's value."}, {"quantity": "barrier, from the bound precursor to the saddle", "eV": {"r²SCAN+rVV10": 0.75, "HSE06-D3(BJ)": 0.73, "optB88-vdW": 0.69, "rev-vdW-DF2": 0.68}, "agreement": "The slab's 4 methods with dispersion span 0.07 eV, or 9% of r²SCAN+rVV10's value."}, {"quantity": "that top less the same reaction's on the clean face, each from its own reactants apart, in its own cell and at its own best site, which needn't be the same one", "eV": {"r²SCAN+rVV10": 0.48, "HSE06-D3(BJ)": 0.4, "optB88-vdW": 0.37, "rev-vdW-DF2": 0.48}, "agreement": "The slab's 4 methods with dispersion agree on the sign, and span 0.11 eV, or 23% of r²SCAN+rVV10's value."}, {"quantity": "reaction energy with all the products on the surface, from the layer and the gas apart", "eV": {"r²SCAN+rVV10": -1.16, "HSE06-D3(BJ)": -1.38, "optB88-vdW": -1.2, "rev-vdW-DF2": -0.94}, "agreement": "The slab's 4 methods with dispersion agree on the sign, and span 0.44 eV, or 38% of r²SCAN+rVV10's value."}, {"quantity": "reaction energy with its last product in the gas, from the layer and the gas apart", "eV": {"r²SCAN+rVV10": -0.74, "HSE06-D3(BJ)": -0.94, "optB88-vdW": -0.72, "rev-vdW-DF2": -0.57}, "agreement": "The slab's 4 methods with dispersion agree on the sign, and span 0.37 eV, or 50% of r²SCAN+rVV10's value."}], "states": [{"state": "the reaction's top", "energy_eV": -0.85, "lengths_Å": {"H100–Cl134": 1.7, "Mo130–O99": 1.92, "O99–H100": 1.11, "Mo130–Cl134": 3.54}, "height_of_its_Mo_above_the_undisturbed_layer's_highest_heavy_atom_Å": -3.4, "bonded_neighbours_Å": {"O99": "H100 1.11, Mo130 1.92, Hf71 2.19", "H100": "O99 1.11", "Mo130": "O131 1.68, O132 1.71, O99 1.92, O80 2.47, Cl133 2.25", "Cl134": "none"}, "bader_charges_e": {"O99": -1.2, "H100": 0.57, "Mo130": 2.6, "Cl134": -0.7}, "gap_eV": {"r²SCAN+rVV10": 2.29, "HSE06-D3(BJ)": 3.31}, "dipole_e_Å": 0.12}, {"state": "the products on the surface", "energy_eV": -1.16, "lengths_Å": {"H100–Cl134": 1.3, "Mo130–O99": 1.79, "O99–H100": 1.97, "Mo130–Cl134": 4.28}, "height_of_its_Mo_above_the_undisturbed_layer's_highest_heavy_atom_Å": -3.1, "bonded_neighbours_Å": {"O99": "Mo130 1.79, Hf71 2.21", "H100": "Cl134 1.30", "Mo130": "O131 1.70, O132 1.71, O99 1.79, Cl133 2.26", "Cl134": "H100 1.30"}, "bader_charges_e": {"O99": -1.09, "H100": 0.35, "Mo130": 2.59, "Cl134": -0.36}, "gap_eV": {"r²SCAN+rVV10": 2.31, "HSE06-D3(BJ)": 3.31}, "dipole_e_Å": 0.43}, {"state": "the surface without what leaves", "energy_eV": -0.74, "lengths_Å": {"Mo130–O99": 1.78}, "height_of_its_Mo_above_the_undisturbed_layer's_highest_heavy_atom_Å": -3.2, "bonded_neighbours_Å": {"O99": "Mo130 1.78, Hf71 2.16", "Mo130": "O131 1.71, O132 1.72, O99 1.78, Cl133 2.27"}, "bader_charges_e": {"O99": -1.07, "Mo130": 2.59}, "gap_eV": {"r²SCAN+rVV10": 2.51, "HSE06-D3(BJ)": 3.5}, "dipole_e_Å": 0.44}], "positions_Å": {"the reaction's top": "Hf69 10.18 8.65 14.88; Hf71 7.51 6.59 15.28; O80 9.56 6.80 15.73; O99 7.58 6.77 17.46; H100 7.58 5.72 17.82; Mo130 9.24 7.51 18.07; O131 8.81 7.97 19.63; O132 9.57 8.98 17.28; Cl133 11.20 6.48 18.47; Cl134 8.10 4.15 18.20"}}, {"sort": "scission of its Mo–Cl bond", "equation": "MoO₂Cl₂ → MoO₂Cl* + Cl*"}, {"sort": "an attack across the Si–O bond that anchors the inhibitor", "equation": "O–[C₃H₉Si]* + MoO₂Cl₂ → O–MoOCl₂(O[C₃H₉Si])*", "outcome": "DFT converged a saddle, which in the learned potential leads from the whole precursor to the products. On the way in between the inhibitors, the potential found no hump that lay above both its own top of the reaction and a level 1.1 eV under the gas.", "values": [{"quantity": "energy of the saddle, from the layer and the gas apart", "eV": {"r²SCAN+rVV10": 0.53, "HSE06-D3(BJ)": 0.5, "optB88-vdW": 0.53, "rev-vdW-DF2": 0.73}, "agreement": "The slab's 4 methods with dispersion agree on the sign, and span 0.23 eV, or 43% of r²SCAN+rVV10's value."}, {"quantity": "barrier, from the bound precursor to the saddle", "eV": {"r²SCAN+rVV10": 2.14, "HSE06-D3(BJ)": 2.24, "optB88-vdW": 2.0, "rev-vdW-DF2": 1.95}, "agreement": "The slab's 4 methods with dispersion span 0.29 eV, or 14% of r²SCAN+rVV10's value."}, {"quantity": "reaction energy with all the products on the surface, from the layer and the gas apart", "eV": {"r²SCAN+rVV10": -1.46, "HSE06-D3(BJ)": -1.56, "optB88-vdW": -1.43, "rev-vdW-DF2": -1.22}, "agreement": "The slab's 4 methods with dispersion agree on the sign, and span 0.34 eV, or 23% of r²SCAN+rVV10's value."}], "states": [{"state": "the reaction's top", "energy_eV": 0.53, "lengths_Å": {"Si117–O131": 1.9, "Mo130–O102": 1.9, "Si117–O102": 2.1}, "height_of_its_Mo_above_the_undisturbed_layer's_highest_heavy_atom_Å": -2.4, "bonded_neighbours_Å": {"O102": "Mo130 1.90, Si117 2.10, Hf55 2.33", "Si117": "C122 1.88, C118 1.88, C126 1.88, O131 1.90, O102 2.10", "Mo130": "O132 1.70, O131 1.77, O102 1.90, Cl134 2.31, Cl133 2.39", "O131": "Mo130 1.77, Si117 1.90"}, "bader_charges_e": {"O102": -1.24, "Si117": 2.98, "Mo130": 2.61, "O131": -1.07}, "gap_eV": {"r²SCAN+rVV10": 1.12, "HSE06-D3(BJ)": 2.1}, "dipole_e_Å": 0.27}, {"state": "the products on the surface", "energy_eV": -1.46, "lengths_Å": {"Si117–O131": 1.68, "Mo130–O102": 1.76, "Si117–O102": 3.8}, "height_of_its_Mo_above_the_undisturbed_layer's_highest_heavy_atom_Å": -2.4, "bonded_neighbours_Å": {"O102": "Mo130 1.76, Hf55 2.21", "Si117": "O131 1.68, C126 1.85, C122 1.86, C118 1.87", "O131": "Si117 1.68, Mo130 1.85"}, "bader_charges_e": {"O102": -1.01, "Si117": 3.04, "Mo130": 2.65, "O131": -1.3}, "gap_eV": {"r²SCAN+rVV10": 1.61, "HSE06-D3(BJ)": 2.6}, "dipole_e_Å": 0.36}]}], "not_searched": ["The clean face's reaction O–H* + MoO₂Cl₂ → O–MoOCl₂(OH)* wasn't searched here."], "rates": {"celsius": [250, 400, 550], "gas_pressure_Pa": 10, "log10_collisions_with_a_site_per_second": [4.2, 4.2, 4.1], "the_whole_molecule": {"vibrations": "estimated", "entropy_of_adsorption_J_per_mol_K_at_400_C_and_1_bar": -206, "desorption": {"log10_prefactor_per_second_at_400_C": 18.7, "arrhenius_activation_energy_eV_at_400_C": {"r²SCAN+rVV10": 1.59, "rev-vdW-DF2": 1.19, "optB88-vdW": 1.45, "HSE06-D3(BJ)": 1.72}, "log10_rate_constant_per_second": {"r²SCAN+rVV10": [3.4, 6.8, 9.0], "rev-vdW-DF2": [7.2, 9.8, 11.4], "optB88-vdW": [4.7, 7.8, 9.8], "HSE06-D3(BJ)": [2.1, 5.8, 8.1], "spread": [5.1, 4.0, 3.3]}}, "log10_share_of_sites_taken_if_it_did_not_react": {"r²SCAN+rVV10": [-0.1, -2.6, -4.8], "rev-vdW-DF2": [-3.0, -5.6, -7.3], "optB88-vdW": [-0.6, -3.7, -5.7], "HSE06-D3(BJ)": [0.0, -1.6, -4.0], "spread": [3.0, 4.0, 3.3]}}, "reactions": [{"equation": "O–H* + MoO₂Cl₂ → O–MoO₂Cl* + HCl", "vibrations": "calculated and from the clean face and estimated", "over_its_transition_state_from_the_bound_molecule": {"log10_prefactor_per_second_at_400_C": 13.2, "arrhenius_activation_energy_eV_at_400_C": {"r²SCAN+rVV10": 0.76, "rev-vdW-DF2": 0.68, "optB88-vdW": 0.69, "HSE06-D3(BJ)": 0.73}, "log10_rate_constant_per_second": {"r²SCAN+rVV10": [5.9, 7.5, 8.6], "rev-vdW-DF2": [6.7, 8.1, 9.1], "optB88-vdW": [6.6, 8.0, 9.0], "HSE06-D3(BJ)": [6.2, 7.8, 8.8], "spread": [0.8, 0.6, 0.5]}}, "log10_reverse_rate_constant_per_second": {"r²SCAN+rVV10": [9.7, 10.2, 10.6], "rev-vdW-DF2": [8.7, 9.5, 10.0], "optB88-vdW": [8.6, 9.4, 9.9], "HSE06-D3(BJ)": [9.1, 9.8, 10.2], "spread": [1.1, 0.8, 0.7]}, "desorption_of_its_by_product": {"log10_prefactor_per_second_at_400_C": 14.9, "arrhenius_activation_energy_eV_at_400_C": {"r²SCAN+rVV10": 0.32, "rev-vdW-DF2": 0.27, "optB88-vdW": 0.38, "HSE06-D3(BJ)": 0.35}, "log10_rate_constant_per_second": {"r²SCAN+rVV10": [11.8, 12.5, 12.9], "rev-vdW-DF2": [12.3, 12.9, 13.2], "optB88-vdW": [11.2, 12.1, 12.6], "HSE06-D3(BJ)": [11.5, 12.3, 12.8], "spread": [1.1, 0.8, 0.6]}}, "log10_chance_that_a_colliding_molecule_reacts_before_it_leaves": {"r²SCAN+rVV10": [0.0, -0.1, -0.5], "rev-vdW-DF2": [-0.6, -1.6, -2.3], "optB88-vdW": [0.0, -0.2, -0.9], "HSE06-D3(BJ)": [0.0, 0.0, -0.1], "spread": [0.6, 1.6, 2.2]}, "log10_rate_per_site_per_second_if_it_were_the_only_reaction": {"r²SCAN+rVV10": [4.2, 4.1, 3.6], "rev-vdW-DF2": [3.6, 2.5, 1.8], "optB88-vdW": [4.2, 3.9, 3.2], "HSE06-D3(BJ)": [4.2, 4.2, 4.0], "spread": [0.6, 1.7, 2.2]}}, {"equation": "MoO₂Cl₂ → MoO₂Cl* + Cl*"}, {"equation": "O–[C₃H₉Si]* + MoO₂Cl₂ → O–MoOCl₂(O[C₃H₉Si])*, where the inhibitor's group is in square brackets", "vibrations": "estimated", "over_its_transition_state_from_the_bound_molecule": {"log10_prefactor_per_second_at_400_C": 13.2, "log10_rate_constant_per_second": {"r²SCAN+rVV10": [-7.9, -3.2, -0.2], "rev-vdW-DF2": [-6.1, -1.8, 1.0], "optB88-vdW": [-6.6, -2.2, 0.6], "HSE06-D3(BJ)": [-8.9, -4.0, -0.8], "spread": [2.8, 2.2, 1.8]}}, "log10_rate_per_site_per_second_if_it_were_the_only_reaction": {"r²SCAN+rVV10": [-8.0, -5.9, -5.4], "rev-vdW-DF2": [-9.0, -7.4, -6.8], "optB88-vdW": [-7.2, -5.9, -5.5], "HSE06-D3(BJ)": [-8.9, -5.6, -5.0], "spread": [1.8, 1.8, 1.8]}}]}, "notes_on_the_results": {"doubts": ["D3's coefficients for Mo switch near these structures, by a step of about 0.12 eV for each such atom, so HSE06-D3(BJ)'s values are less sure."]}}, "run_times": ["annealing of the layer with the learned potential PET-MAD and D3(BJ), 2 runs (129 to 141 atoms): 707 to 1,006 s each on 16 vCPUs (AMD EPYC).", "search for the precursor's poses on the layer with the learned potential PET-MAD and D3(BJ), 2 runs (134 to 146 atoms): 837 to 844 s each on 16 vCPUs (AMD EPYC).", "search for the precursor's reaction in the layer with the learned potential PET-MAD and D3(BJ), 6 runs (134 to 146 atoms): 1,857 to 3,155 s each on 16 vCPUs (AMD EPYC, Intel Xeon).", "r²SCAN+rVV10 relaxation of a molecule in the DFT code, with the learned potential PET-MAD choosing the steps, 2 runs (2 to 5 atoms): 15 to 22 s each on 8 vCPUs (AMD EPYC).", "r²SCAN+rVV10 single point of a molecule in the DFT code, with a search for lower electronic states, 2 runs (2 to 5 atoms): 16 to 33 s each on 8 vCPUs (AMD EPYC).", "r²SCAN+rVV10 relaxation, with the learned potential PET-MAD choosing the steps, 19 runs (129 to 146 atoms): 34 to 176 s each on 16 vCPUs (AMD EPYC).", "anneals by molecular dynamics, and relaxations with a learned potential, and not DFT, 12 runs (134 to 146 atoms): 48 to 243 s each on one shared H100.", "r²SCAN+rVV10 single point, with a search for lower electronic states, 17 runs (129 to 146 atoms): 133 to 427 s each on 16 vCPUs (AMD EPYC, Intel Xeon).", "r²SCAN+rVV10 search for a saddle in the DFT code, with the learned potential PET-MAD choosing the steps, 8 runs (134 to 146 atoms): 120 to 1,408 s each on 16 vCPUs (AMD EPYC).", "rev-vdW-DF2 single point, with a search for lower electronic states, 2 runs (129 to 141 atoms): 79 to 92 s each on 16 vCPUs (AMD EPYC).", "optB88-vdW single point, with a search for lower electronic states, 2 runs (129 to 141 atoms): 83 to 97 s each on 16 vCPUs (AMD EPYC).", "HSE06-D3(BJ) single point, with a search for lower electronic states (141 atoms): 21 s on one H100.", "rev-vdW-DF2 single point of a molecule in the DFT code, with a search for lower electronic states, 2 runs (2 to 5 atoms): 15 to 16 s each on 8 vCPUs (AMD EPYC).", "optB88-vdW single point of a molecule in the DFT code, with a search for lower electronic states, 2 runs (2 to 5 atoms): 11 to 15 s each on 8 vCPUs (AMD EPYC).", "HSE06-D3(BJ) single point of a molecule in the DFT code, with a search for lower electronic states, 2 runs (2 to 5 atoms): 14 to 23 s each on 8 vCPUs (AMD EPYC).", "rev-vdW-DF2 single points on 7 structures in the DFT code, with a search for lower electronic states (146 atoms): 738 s on 16 vCPUs (AMD EPYC).", "optB88-vdW single points on 7 structures in the DFT code, with a search for lower electronic states (146 atoms): 1,310 s on 16 vCPUs (Intel Xeon).", "HSE06-D3(BJ) single points on 7 structures in the DFT code, with a search for lower electronic states (146 atoms): 241 s on one H200.", "r²SCAN+rVV10 force constants by finite differences in the DFT code, 4 runs (129 to 146 atoms): 484 to 1,040 s each on 16 vCPUs (AMD EPYC).", "r²SCAN+rVV10 force constants by finite differences in the DFT code (5 atoms): 143 s on 8 vCPUs (AMD EPYC).", "r²SCAN+rVV10 held relaxation, with the learned potential PET-MAD choosing the steps (134 atoms): 116 s on 16 vCPUs (Intel Xeon).", "HSE06-D3(BJ) single point, with a search for lower electronic states (129 atoms): 19 s on one H200.", "rev-vdW-DF2 single points on 8 structures in the DFT code, with a search for lower electronic states (134 atoms): 723 s on 16 vCPUs (Intel Xeon).", "optB88-vdW single points on 8 structures in the DFT code, with a search for lower electronic states (134 atoms): 1,441 s on 16 vCPUs (Intel Xeon).", "HSE06-D3(BJ) single points on 8 structures in the DFT code, with a search for lower electronic states (134 atoms): 8,638 s on 16 vCPUs (Intel Xeon)."]}